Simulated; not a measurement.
{"formula": "BaYMn2O5", "space_group": "P4/nmm", "property": "vacancy", "of": {"defect": "Y vacancy", "charge": 0}, "method": {"name": "r²SCAN+U (U = 1.7 eV on Mn) supercell, relaxed in a fixed cell", "program": "dft", "known_error": ""}, "notes": ["It is in an antiferromagnetic supercell of 72 atoms that repeats every 10.9 Å.", "No start put an electron or a hole on a chosen atom, so a lower state in which one is trapped may have been missed.", "In the compound the chemical potential of Y is at most its element's, and wherever it is lower, the vacancy costs less by as much.", "The remaining notes are on the crystal's structure and ground state.", "r²SCAN+U can choose the wrong magnetic order, or give one to a crystal that really has none."], "caution": "Some of these results are doubtful; see the notes after them.", "structure": {"origin_choice": 2, "cell": {"a": 5.564, "c": 7.611}, "sites": [["Ba", "2a", 0.75, 0.25, 0], ["Y", "2b", 0.75, 0.25, 0.5], ["Mn", "2c", 0.25, 0.25, 0.2604], ["Mn", "2c", 0.25, 0.25, 0.7253], ["O", "2c", 0.25, 0.25, 0.9952], ["O", "8j", 0.0063, 0.0063, 0.6841]], "relaxed_in": "r²SCAN+U (U = 1.7 eV on Mn)", "starting_structure": "a measured one from the Crystallography Open Database"}, "values": {"formation_energy_with_its_atom_put_in_its_element_eV": 8.25, "the_same_with_no_atom_moved_eV": 11.12, "element_as": "hcp Y (space group P6_3/mmc, ferromagnetic in r²SCAN, unlike the real metal; the moments lower that metal by about 40 meV per Y atom)", "change_of_net_moment_muB": 0.0}, "ground_state": {"method": "r²SCAN+U", "program": "dft", "energy_above_hull_meV_per_atom": 0, "magnetic_order": "antiferromagnetic", "kind_of_order_is_decided_in_this_method": false}, "notes_on_the_results": {"notes": ["Relaxing moves the nearest atoms: 8 O by 0.24 Å outwards.", "The defect shifts the Fermi level of so small a cell, so the energy can lie 0.5 eV above a lone defect's.", "A learned potential (PET-OMat) gave DFT its first guess. It finds the crystal itself ready to distort, which may be its own error, so it didn't look for other minima, and one may be lower.", "The remaining notes are on the crystal's structure and ground state.", "The Mn ions lie on a symmetry axis and, by a rough count from the net moment, may have their d level partly filled, and no run started from a Jahn–Teller distortion that alternates from ion to ion. So r²SCAN+U could have missed a gap that needs such a distortion, or an order of the orbitals or charges.", "The crystal comes out as a metal with its U, which suits insulators: a U favours moments, and an order of charges or orbitals that would open a gap can be missed."]}, "run_times": {"this_property": ["The learned potential PET-OMat, relaxations of a supercell with a vacancy (71 atoms, 1 defect position): 74 s on 16 vCPUs (AMD EPYC).", "r²SCAN+U relaxation in a fixed cell, 2 runs (16 k-points, spin-polarised, 5 steps): 77 s (72 atoms) and 80 s (71 atoms) on 16 vCPUs (AMD EPYC).", "r²SCAN+U single point, 3 runs (spin-polarised): from 30 s (18 atoms, 576 k-points) to 4.5 min (71 atoms, 144 k-points) on 16 vCPUs (AMD EPYC), summing to 5.8 min.", "r²SCAN+U single point (18 atoms, 64 k-points, spin-polarised): 19 s on 4 vCPUs (AMD EPYC).", "Together these used 2.6 vCPU-hours.", "Its runs, timed or not, include those on the perfect crystal, but not any shared ones behind its element's energy."]}}